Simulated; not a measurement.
{"formula": "TlAg2GaF6", "space_group": "R-3", "property": "orbital make-up of the electronic states", "method": {"name": "r²SCAN, with Löwdin's projections of the states", "program": "our DFT code", "known_error": "In our tests on 61 crystals, our DFT code and VASP agreed within 0.05 eV on a centre and 1 point on a share nine times in ten, but another choice of orbitals often changes a share by 10 to 60% of itself, and typically moves a centre by 0.1 eV, or by 0.3 for an early metal's d and 0.7 for a metal's p."}, "notes": ["Our DFT code projects the states on free atoms' orbitals, made orthogonal by Löwdin's method, and our own script averages over energy, so counts and shares are approximate.", "A shell's centre is the mean energy of the middle 80% of its filled states, over all its element's atoms, and its marks are the means around their 10% and 90% points. Its count includes its share of the bonds, so a formally empty shell has one too.", "What a shell has below the lowest energy that is counted, as in the 2s bands of N, O and F, is left out, so its count can be short.", "Energies are from the valence-band top, and states are counted down to −12 eV, or −17 for Tl 6s and Ga 4s. A shell may have gaps between its marks, so its centre is a mean and needn't be a level. Weight in a distant band can pull a mark far out, and the centre too.", "The shares of the highest filled and the lowest empty state are means over any states that are degenerate with them. Those within 0.3 eV can differ, since a flatter band nearby can outweigh that state.", "The rest of the states lies in shells that aren't named, such as most elements' outer s, or in no orbital, as between the atoms. Most metals' empty p shells aren't projected on, so their neighbours' counts and shares take in part of that weight.", "These states are calculated without spin–orbit coupling, which would split Tl 6p.", "The remaining notes are on the crystal's structure and ground state.", "r²SCAN puts Cu's and Ag's filled d levels too high, so such a compound's gap is typically 1 to 2 eV too narrow, and can close.", "With spin–orbit coupling a gap in r²SCAN is usually too narrow, so it needn't be nearer the real one than the gap without."], "values": {"filled_shells": {"Tl 6s": {"electrons_per_atom": 1.9, "centre_eV": -2.19, "lower_mark_eV": -5.2, "upper_mark_eV": -0.2}, "Tl 6p": {"electrons_per_atom": 0.4, "centre_eV": -3.4, "lower_mark_eV": -4.9, "upper_mark_eV": -1.3}, "Ag 4d": {"electrons_per_atom": 9.9, "centre_eV": -0.5, "lower_mark_eV": -2.2, "upper_mark_eV": -0.1}, "Ga 4s": {"electrons_per_atom": 0.4, "centre_eV": -6.55, "lower_mark_eV": -6.7, "upper_mark_eV": -5.1}, "Ga 4p": {"electrons_per_atom": 0.6, "centre_eV": -4.55, "lower_mark_eV": -5.1, "upper_mark_eV": -2.2}, "F 2p": {"electrons_per_atom": 5.6, "centre_eV": -3.35, "lower_mark_eV": -5.1, "upper_mark_eV": -1.6}}, "shares_within_0.3_eV_of_the_valence_band_top_percent": {"Ag 4d": 79, "F 2p": 17, "Tl 6s": 3, "the rest": 1}, "shares_within_0.3_eV_of_the_conduction_band_bottom_percent": {"Tl 6p": 53, "F 2p": 10, "Ga 4s": 2, "Tl 6s": 2, "Ag 4d": 1, "the rest": 33}, "shares_of_the_highest_filled_state_percent": {"Ag 4d": 77, "F 2p": 22, "the rest": 1}, "shares_of_the_lowest_empty_state_percent": {"Tl 6p": 57, "F 2p": 9, "Ga 4s": 2, "the rest": 31}}, "structure": {"cell": {"a": 6.196, "c": 13.946}, "sites": [["Tl", "3a", 0, 0, 0], ["Ag", "6c", 0, 0, 0.2616], ["Ga", "3b", 0, 0, 0.5], ["F", "18f", 0.0104, 0.2548, 0.4214]], "relaxed_in": "r²SCAN", "starting_structure": "a calculated one from the Alexandria database"}, "ground_state": {"method": "r²SCAN", "program": "our DFT code", "energy_above_hull_meV_per_atom": 26, "magnetic_order": "none"}, "run_times": {"this_property": ["Our DFT code, r²SCAN single point with density of states (10 atoms, 5×5×5 k-mesh, 11×11×11 k-mesh for the density of states): 18 s on 16 vCPUs (Intel Xeon)."]}}